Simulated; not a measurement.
{"film": "amorphous InGaZnO₄", "defect": "one added H", "series": "Added H atoms in amorphous InGaZnO₄, from site to site", "method": "Plane-wave PAW DFT in our DFT code, at the one k-point (¼, ¼, ¼) and at the film's own fixed lattice. r²SCAN found the structures, with the middle of a smooth cutoff at 330 eV in the searches and then at 540 eV. HSE06, DD-PBE0 and HISS are single points at those structures, at 510 eV. DD-PBE0 has 1/ε∞ = 0.276 of exact exchange, by the film's calculated ε∞, and HISS is a double range-separated hybrid. An even number of electrons was relaxed without spin, and then tested for a lower magnetic state in r²SCAN, but in the hybrids only at saddles with a narrow gap. \"HSE06, relaxed\" is no single point, but has each structure converged again in HSE06. At each charge DFT relaxed starting structures about the site, and for a full shell that stayed there a learned potential proposed more. The lowest form at the site was taken, which needn't be the lowest in the cell. Where hops were searched, it then settled, step by step, into any lower minimum that it reaches with its electrons kept, either over less than 0.2 eV or, if that minimum is no hop away, by a way no higher than its lowest hop. Values are for the settled form unless they say otherwise. H was searched throughout one sphere, of radius 3.5 Å about an O, so its forms lie at different places. At +1 it's a hydroxyl. At −1 it was searched as H⁻ on metal, and separately as a hydroxyl beside two electrons that metals trap within 4.2 Å of the H, and a level takes the lower of those in each method unless it says otherwise. That second search mostly began by drawing two metals together as the O between them made way. It had no learned potential, hops or settling, so how fast its form arises is unknown, and charge 0 wasn't started from it. A hop moves an O or H by over 1.5 Å to another site, or changes what an H is bonded to. It keeps any trapped electrons at every minimum and saddle on its way, and in r²SCAN has a barrier back of at least 0.15 eV. Its barrier is r²SCAN's highest saddle over the start, with no zero-point energy or correction for images. Where it has several, those within 0.1 eV of that one were tested too, and some lower ones, as where its prefactor is large. Its rate adds the waiting time over any of them that lengthens the wait by a quarter or more in some method. An untested one may still be the slowest. A rate is along that one way, and counts no time in any minimum but the start. A hop's end may fall further. A single hop may be undone, so these aren't the activation energies of diffusion. Climbing-image nudged elastic bands (NEBs) ran towards the likeliest neighbouring minima. A saddle was sought at each hump, and any that converged was relaxed down both sides, until saddles, or NEBs with no hump, joined the two ends, or a few rounds had run. The lowest hops found are given, with each sort of end in turn. Rates are from harmonic transition-state theory with quantum modes and no thermal expansion, times Skodje and Truhlar's tunnelling factor for a parabolic barrier. A prefactor is one saddle's rate divided by exp(−barrier/kT), so it includes the zero-point energy, which the barrier leaves out. Every method's rate has r²SCAN's prefactor, in which any other mode within 15 cm⁻¹ of zero counts as 15. The modes are the whole cell's, at the lower cutoff. Structures and charges are r²SCAN's. In, Ga and Zn count as bonded to O within 2.65, 2.35 and 2.5 Å, and to H within 2.45, 2.2 and 2.25. A bond to O is broken or made if it passes that by 0.15 Å on both sides. Coordinates are in Å from the O, the vacant site, the H or the middle of two H.", "film's_making": "The film is modelled by 8 cubic, periodic and stoichiometric cells of 168 atoms, with no surface and no hydrogen of their own. A learned potential cooled each from a melt, at 10 K/ps from 1,900 to 700 K, at no pressure. r²SCAN relaxed the cells to zero pressure, though a cube keeps a shear stress of about 1 GPa, and aged them: it put a vacancy (neutral, and +2) or a proton at each O, or a hydride beside each metal atom, relaxed, undid that and relaxed again, and kept any form that was over 0.04 eV lower with no O–O or metal–metal bond. A wider search can still find lower ones. A sputtered or ALD film isn't made so, and its structure may differ.", "known_errors": "At 34 sites r²SCAN's search was repeated with twice the effort and another seed. Of their 50 lowest barriers, 37 stayed within 0.05 eV. The rest moved by a median of 24%, and three several-fold, mostly as the defect began in another form. At the full cutoff and with opposite finite differences, 12 hops' r²SCAN prefactors moved by 0.08 of a decade (root mean square; 20%), but the harmonic approximation itself wasn't tested. Converged again in cells eight times as large, in r²SCAN at the lower cutoff, 61 barriers moved by 0.10 eV (root mean square; 12% of their mean), and most where the defect rearranges the film widely. Nine more had saddles whose filled level lay over r²SCAN's conduction edge or within 0.3 eV of it, and at least four of those ionised. Even with their electrons kept at the defect, the nine fell by 25% on average (17% in HSE06 at those structures), and two by over 75%. At the same structures, 31 r²SCAN barriers differed in VASP by 0.05 eV (root mean square; 6%). Against the RPA at the same structures, 36 barriers of defects with H were on average 12% lower in r²SCAN, and 7 to 8% in HSE06 and DD-PBE0, while HISS's scattered by 12%. For 24 of bare vacancies, the root mean square difference was 5% in HSE06 and DD-PBE0, 10% in r²SCAN and 14% in HISS. ", "lab_check": "We found no measurement of single hops in a film, or of H⁻'s, so only H⁺'s long-range diffusion was tested. For H⁺ in crystalline In₂O₃, HSE06's diffusivity at 450 °C was 6 times the measured one, within our bar of 30 times, but its activation energy was 44% (0.21 eV) too high, which misses our bar of 25%. In amorphous InGaZnO₄, HSE06's diffusivity (a geometric mean of eight cells) was off from four measured ones by a factor of 12 (from the logarithms' root mean square), within the bar of 30, being about 12 times too low at 100 °C and 19 times too high at 400. Its activation energy was 54% (0.44 eV) over the slope through those four, which misses the bar of 25%, and the other methods' were 46 to 68% over. The search was widened after the first comparison, in which HSE06 had a factor of 14 and 61%. The four are from one study, by way of a later paper's figure, of films rich in H whose ratio we took to be 1:1:1, and don't lie on one line: deuterium's slope up to 200 °C is 0.89 eV, and H's from 300 °C is 1.29. In crystalline ZnO, where we set no bar as measured slopes disagree, HSE06's diffusivity at 300 °C was about 85 times two measured ones, which traps may lower. Models of films' anneals and transistors' drift that were built on like calculations have missed their tests against measurements.", "cell": {"atoms": "In24 Ga24 Zn24 O96", "side_Å": 12.93, "film's_density_g/cm³": 5.84}, "site": "cell 2, site 164, an O that was chosen at random, apart from its cell's others", "charges": [{"charge": "+1", "start": {"hydrogen_is": "a hydroxyl", "hydrogen": [{"nearest_O_Å": 0.97, "next_O_Å": 2.23, "between_those_O_Å": 3.15, "nearest_O's_metals": "Zn at 2.00 Å (4 O), In at 2.17 Å (5 O)", "Bader_charge_e": 0.59}]}, "search": "30 relaxations at neighbouring places, 46 NEBs and 57 saddles, after pooling with another search in this cell", "hops": [{"hop": "the proton moves to another O", "saddles_on_the_way": 2, "at_the_highest": "a rearrangement on the way", "H_moves_Å": [3.21], "film's_change": {"furthest_move": "Ga by 1.18 Å", "move_over_0.5_Å": "1 Ga, 2 Zn and 2 O", "bonds_broken": "1 Ga–O and 2 Zn–O", "bonds_made": "1 Ga–O and 3 Zn–O"}, "saddle": {"its_unstable_mode_moves_most": "Zn", "hydrogen": [{"nearest_O_Å": 0.975, "next_O_Å": 2.18, "between_those_O_Å": 3.15, "nearest_O's_metals": "Zn at 2.05 Å (4 O), In at 2.16 Å (5 O)", "Bader_charge_e": 0.56}], "atoms_within_3.5_Å_of_the_moving_H_xyz": "H 0.00 0.00 0.00; O -0.84 -0.40 -0.30; O 1.72 0.88 1.02; Zn 0.68 -0.73 2.05; In -0.57 0.08 -2.39; Zn -0.60 -2.43 -0.25; O -0.68 2.44 0.49; Ga -1.80 1.34 1.43; O -0.99 0.16 2.56; O 0.81 -2.44 1.08; O 1.23 0.98 -2.36; Zn 2.34 1.44 -0.79; O -0.07 -2.15 -2.21; Zn 0.95 2.55 1.59", "imaginary_wavenumber_cm⁻¹": 44}, "end": {"hydrogen_is": "a hydroxyl", "hydrogen": [{"nearest_O_Å": 0.971, "next_O_Å": 2.47, "between_those_O_Å": 3.4, "nearest_O's_metals": "Zn at 2.00 Å (4 O), Zn at 2.03 Å (4 O), Zn at 2.10 Å (5 O)", "Bader_charge_e": 0.58}]}, "end_over_the_start_eV": {"r²SCAN": 0.06, "HSE06": 0.09, "DD-PBE0": 0.09, "HISS": 0.09, "HSE06, relaxed": 0.09}, "barrier_eV": {"r²SCAN": 0.69, "HSE06": 0.74, "DD-PBE0": 0.76, "HISS": 0.85, "HSE06, relaxed": 0.72}, "barrier's_range_across_methods": {"eV": 0.16, "percent_of_their_mean": 21}, "zero-point_change_eV": -0.02, "rates": {"100 °C": {"prefactor_THz": 23.0, "log10_of_the_rate_per_second": {"r²SCAN": 4.0, "HSE06": 3.3, "DD-PBE0": 3.1, "HISS": 1.8, "HSE06, relaxed": 3.6}, "range_in_decades": 2.2, "H's_rate_over_D's": 1.0}, "250 °C": {"prefactor_THz": 21.0, "log10_of_the_rate_per_second": {"r²SCAN": 6.6, "HSE06": 6.2, "DD-PBE0": 6.0, "HISS": 5.1, "HSE06, relaxed": 6.4}, "range_in_decades": 1.5, "H's_rate_over_D's": 1.0}, "400 °C": {"prefactor_THz": 21.0, "log10_of_the_rate_per_second": {"r²SCAN": 8.1, "HSE06": 7.8, "DD-PBE0": 7.6, "HISS": 6.9, "HSE06, relaxed": 7.9}, "range_in_decades": 1.2, "H's_rate_over_D's": 1.0}}}, {"hop": "the proton moves to another O", "saddles_on_the_way": 3, "H_moves_Å": [3.48], "film's_change": {"furthest_move": "O by 1.17 Å", "move_over_0.5_Å": "5 O, 1 Ga and 1 Zn", "bonds_broken": "1 In–O, 2 Ga–O and 2 Zn–O", "bonds_made": "2 Ga–O and 2 Zn–O"}, "saddle": {"its_unstable_mode_moves_most": "H", "hydrogen": [{"nearest_O_Å": 1.215, "next_O_Å": 1.24, "between_those_O_Å": 2.42, "nearest_O's_metals": "Zn at 1.97 Å (4 O), Zn at 1.97 Å (5 O), Ga at 2.29 Å (5 O)", "Bader_charge_e": 0.6}], "atoms_within_3.5_Å_of_the_moving_H_xyz": "H 0.00 0.00 0.00; O 0.63 -0.84 0.61; O -0.97 0.59 -0.49; Zn -0.74 -1.79 -0.45; Zn 0.51 0.56 1.98; Ga -1.75 1.82 0.66; O -0.26 -1.22 -2.40; O 1.59 2.05 0.90; In -0.77 1.00 -2.53; O -1.25 1.29 2.35; Zn 2.07 2.36 -0.98; O 1.02 1.93 -2.62; Ga 1.70 -2.86 0.80", "imaginary_wavenumber_cm⁻¹": 986}, "end": {"hydrogen_is": "a hydroxyl", "hydrogen": [{"nearest_O_Å": 0.968, "next_O_Å": 2.21, "between_those_O_Å": 2.64, "nearest_O's_metals": "Zn at 2.04 Å (4 O), Zn at 2.10 Å (4 O), Ga at 2.16 Å (5 O)", "Bader_charge_e": 0.56}]}, "end_over_the_start_eV": {"r²SCAN": 0.01, "HSE06": 0.01, "DD-PBE0": 0.01, "HISS": -0.02, "HSE06, relaxed": 0.02}, "barrier_eV": {"r²SCAN": 0.91, "HSE06": 0.94, "DD-PBE0": 0.96, "HISS": 1.02, "HSE06, relaxed": 0.95}, "barrier's_range_across_methods": {"eV": 0.11, "percent_of_their_mean": 12}, "zero-point_change_eV": -0.13, "other_saddles_that_slow_it": [{"over_r²SCAN's_highest_eV": {"r²SCAN": -0.22, "HSE06": -0.2, "DD-PBE0": -0.2, "HISS": -0.17}, "imaginary_wavenumber_cm⁻¹": 44, "zero-point_change_eV": -0.02, "prefactor_THz": {"100 °C": 23.0, "250 °C": 21.0, "400 °C": 21.0}}, {"over_r²SCAN's_highest_eV": {"r²SCAN": -0.23, "HSE06": -0.21, "DD-PBE0": -0.22, "HISS": -0.23}, "imaginary_wavenumber_cm⁻¹": 55, "zero-point_change_eV": -0.01, "prefactor_THz": {"100 °C": 14.0, "250 °C": 15.0, "400 °C": 15.0}}], "rates": {"100 °C": {"prefactor_THz": 2100.0, "log10_of_the_rate_per_second": {"r²SCAN": 3.0, "HSE06": 2.4, "DD-PBE0": 2.2, "HISS": 1.3, "HSE06, relaxed": 2.3}, "range_in_decades": 1.7, "H's_rate_over_D's": 4.4}, "250 °C": {"prefactor_THz": 560.0, "log10_of_the_rate_per_second": {"r²SCAN": 5.8, "HSE06": 5.4, "DD-PBE0": 5.3, "HISS": 4.6, "HSE06, relaxed": 5.3}, "range_in_decades": 1.2, "H's_rate_over_D's": 2.5}, "400 °C": {"prefactor_THz": 280.0, "log10_of_the_rate_per_second": {"r²SCAN": 7.4, "HSE06": 7.1, "DD-PBE0": 7.0, "HISS": 6.5, "HSE06, relaxed": 7.0}, "range_in_decades": 1.0, "H's_rate_over_D's": 1.9}}, "notes": ["Its rates, and H's over D's (in r²SCAN), count the other saddles given too, while the barrier and the prefactor beside them are those of r²SCAN's highest alone. A height over it is from single points at both saddles, as the search left them, with spin tested only at a narrow gap. Relaxed HSE06 takes HSE06's."]}, {"hop": "the proton moves to another O", "saddles_on_the_way": 1, "H_moves_Å": [1.43], "film's_change": {"furthest_move": "Ga by 1.15 Å", "move_over_0.5_Å": "1 Ga, 1 Zn and 2 O", "bonds_broken": "1 Ga–O and 1 Zn–O", "bonds_made": "1 Ga–O and 1 Zn–O"}, "saddle": {"its_unstable_mode_moves_most": "H", "hydrogen": [{"nearest_O_Å": 1.208, "next_O_Å": 1.28, "between_those_O_Å": 2.49, "nearest_O's_metals": "Ga at 1.95 Å (4 O), Zn at 2.05 Å (4 O), In at 2.29 Å (5 O)", "Bader_charge_e": 0.61}], "atoms_within_3.5_Å_of_the_moving_H_xyz": "H 0.00 0.00 0.00; O 0.69 0.55 -0.83; O -0.66 -0.52 0.97; Ga 0.53 2.18 0.24; Zn 1.61 -1.27 -1.00; Ga -0.87 -2.36 0.69; O 1.18 1.48 1.80; O -1.25 2.36 -0.19; In -2.41 0.87 1.00; O 0.39 -2.85 -0.74; In 0.04 0.18 3.12; O 2.97 -1.11 0.34; Zn 2.89 0.63 1.25; O -3.28 0.54 -0.87; In 1.42 1.33 -2.86; O -2.32 -2.57 -0.40", "imaginary_wavenumber_cm⁻¹": 993}, "end": {"hydrogen_is": "a hydroxyl", "hydrogen": [{"nearest_O_Å": 0.981, "next_O_Å": 2.0, "between_those_O_Å": 2.96, "nearest_O's_metals": "Ga at 1.91 Å (4 O), In at 2.32 Å (6 O), In at 2.37 Å (6 O)", "Bader_charge_e": 0.6}]}, "end_over_the_start_eV": {"r²SCAN": 0.61, "HSE06": 0.61, "DD-PBE0": 0.61, "HISS": 0.62, "HSE06, relaxed": 0.61}, "barrier_eV": {"r²SCAN": 0.96, "HSE06": 1.01, "DD-PBE0": 1.04, "HISS": 1.13, "HSE06, relaxed": 1.02}, "barrier's_range_across_methods": {"eV": 0.17, "percent_of_their_mean": 16}, "zero-point_change_eV": -0.14, "rates": {"100 °C": {"prefactor_THz": 1000.0, "log10_of_the_rate_per_second": {"r²SCAN": 2.0, "HSE06": 1.3, "DD-PBE0": 0.9, "HISS": -0.3, "HSE06, relaxed": 1.3}, "range_in_decades": 2.3, "H's_rate_over_D's": 5.3}, "250 °C": {"prefactor_THz": 240.0, "log10_of_the_rate_per_second": {"r²SCAN": 5.1, "HSE06": 4.6, "DD-PBE0": 4.4, "HISS": 3.5, "HSE06, relaxed": 4.6}, "range_in_decades": 1.6, "H's_rate_over_D's": 3.2}, "400 °C": {"prefactor_THz": 120.0, "log10_of_the_rate_per_second": {"r²SCAN": 6.9, "HSE06": 6.5, "DD-PBE0": 6.3, "HISS": 5.6, "HSE06, relaxed": 6.5}, "range_in_decades": 1.3, "H's_rate_over_D's": 2.5}}}, {"hop": "the proton moves to another O", "saddles_on_the_way": 1, "H_moves_Å": [1.67], "film's_change": {"furthest_move": "Ga by 1.29 Å", "move_over_0.5_Å": "1 Ga, 2 Zn and 1 O", "bonds_broken": "1 Ga–O and 2 Zn–O", "bonds_made": "1 Ga–O and 1 Zn–O"}, "saddle": {"its_unstable_mode_moves_most": "Ga", "hydrogen": [{"nearest_O_Å": 0.987, "next_O_Å": 1.92, "between_those_O_Å": 2.53, "nearest_O's_metals": "Ga at 1.90 Å (4 O), Zn at 2.28 Å (5 O), In at 2.29 Å (6 O)", "Bader_charge_e": 0.61}], "atoms_within_3.5_Å_of_the_moving_H_xyz": "H 0.00 0.00 0.00; O 0.28 0.69 0.64; O 0.56 0.20 -1.82; O -1.48 -1.29 0.23; Ga -0.36 2.09 -0.48; Zn 2.21 0.09 -0.41; In -0.80 -0.56 2.23; Zn 0.65 -1.78 -2.00; O -1.95 1.69 -1.29; O 2.21 -1.83 -0.81; In -3.01 0.11 -0.19; O 0.63 -2.10 2.40; O -2.48 0.97 1.88", "imaginary_wavenumber_cm⁻¹": 56}, "end": {"hydrogen_is": "a hydroxyl", "hydrogen": [{"nearest_O_Å": 0.996, "next_O_Å": 1.69, "between_those_O_Å": 2.58, "nearest_O's_metals": "Ga at 1.93 Å (4 O), Zn at 2.05 Å (4 O), In at 2.52 Å (6 O)", "Bader_charge_e": 0.6}]}, "end_over_the_start_eV": {"r²SCAN": 0.56, "HSE06": 0.5, "DD-PBE0": 0.49, "HISS": 0.44, "HSE06, relaxed": 0.5}, "barrier_eV": {"r²SCAN": 1.12, "HSE06": 1.14, "DD-PBE0": 1.15, "HISS": 1.21, "HSE06, relaxed": 1.15}, "barrier's_range_across_methods": {"eV": 0.1, "percent_of_their_mean": 8}, "zero-point_change_eV": 0.02, "rates": {"100 °C": {"prefactor_THz": 1.7, "log10_of_the_rate_per_second": {"r²SCAN": -2.9, "HSE06": -3.2, "DD-PBE0": -3.3, "HISS": -4.2, "HSE06, relaxed": -3.2}, "range_in_decades": 1.3, "H's_rate_over_D's": 1.0}, "250 °C": {"prefactor_THz": 1.9, "log10_of_the_rate_per_second": {"r²SCAN": 1.5, "HSE06": 1.3, "DD-PBE0": 1.2, "HISS": 0.6, "HSE06, relaxed": 1.2}, "range_in_decades": 0.9, "H's_rate_over_D's": 1.0}, "400 °C": {"prefactor_THz": 2.0, "log10_of_the_rate_per_second": {"r²SCAN": 3.9, "HSE06": 3.8, "DD-PBE0": 3.7, "HISS": 3.2, "HSE06, relaxed": 3.7}, "range_in_decades": 0.7, "H's_rate_over_D's": 1.0}}}]}, {"charge": "−1", "start": {"hydrogen_is": "H on metal", "hydrogen": [{"nearest_O_Å": 2.586, "its_metals": "In at 1.85 Å (4 O), In at 1.90 Å (4 O)", "Bader_charge_e": -0.42}]}, "search": "22 relaxations at neighbouring places, 23 NEBs and 29 saddles", "ionising": "It can give electrons to the conduction band, as it becomes a hydroxyl. In r²SCAN the lowest such way found has its top 0.74 eV over the start. That is only an upper bound, and has no rate, since the band lies well over its true edge at this k-point.", "hops": [{"hop": "H moves among the metals", "saddles_on_the_way": 2, "H_moves_Å": [2.87], "film's_change": {"furthest_move": "O by 1.86 Å", "move_over_0.5_Å": "4 O, 2 Ga and 1 Zn", "bonds_broken": "3 In–O, 4 Ga–O and 1 Zn–O", "bonds_made": "2 In–O and 2 Ga–O"}, "saddle": {"its_unstable_mode_moves_most": "H", "hydrogen": [{"nearest_O_Å": 2.515, "its_metals": "In at 1.87 Å (4 O)", "Bader_charge_e": -0.46}], "atoms_within_3.5_Å_of_the_moving_H_xyz": "H 0.00 0.00 0.00; In -0.03 0.62 1.76; O -1.72 -0.64 1.72; In -1.48 -1.52 -1.36; O 2.20 -1.08 -0.69; O -0.35 -0.04 -2.57; In 1.11 -2.32 0.70; Ga 1.47 -0.37 -2.22; O 1.34 -0.91 2.29; O -0.93 2.64 -0.55; Zn -1.44 1.51 -2.05; Zn -2.97 0.35 0.65; O -2.78 0.22 -1.28; O 0.08 -2.93 -1.10; O 1.23 2.34 2.12", "imaginary_wavenumber_cm⁻¹": 96}, "end": {"hydrogen_is": "H on metal", "hydrogen": [{"nearest_O_Å": 2.346, "its_metals": "In at 1.86 Å (5 O), In at 1.98 Å (5 O)", "Bader_charge_e": -0.45}]}, "end_over_the_start_eV": {"r²SCAN": 0.04, "HSE06": -0.02, "DD-PBE0": -0.04, "HISS": -0.17, "HSE06, relaxed": -0.02}, "barrier_eV": {"r²SCAN": 0.7, "HSE06": 0.77, "DD-PBE0": 0.78, "HISS": 0.8, "HSE06, relaxed": 0.78}, "barrier's_range_across_methods": {"eV": 0.1, "percent_of_their_mean": 13}, "zero-point_change_eV": -0.06, "other_saddles_that_slow_it": [{"over_r²SCAN's_highest_eV": {"r²SCAN": -0.03, "HSE06": 0.0, "DD-PBE0": 0.01, "HISS": 0.09}, "imaginary_wavenumber_cm⁻¹": 82, "zero-point_change_eV": -0.05, "prefactor_THz": {"100 °C": 160.0, "250 °C": 130.0, "400 °C": 130.0}}], "rates": {"100 °C": {"prefactor_THz": 99.0, "log10_of_the_rate_per_second": {"r²SCAN": 4.4, "HSE06": 3.4, "DD-PBE0": 3.2, "HISS": 2.1, "HSE06, relaxed": 3.3}, "range_in_decades": 2.3, "H's_rate_over_D's": 1.3}, "250 °C": {"prefactor_THz": 77.0, "log10_of_the_rate_per_second": {"r²SCAN": 7.0, "HSE06": 6.3, "DD-PBE0": 6.2, "HISS": 5.5, "HSE06, relaxed": 6.2}, "range_in_decades": 1.5, "H's_rate_over_D's": 1.2}, "400 °C": {"prefactor_THz": 69.0, "log10_of_the_rate_per_second": {"r²SCAN": 8.4, "HSE06": 7.9, "DD-PBE0": 7.8, "HISS": 7.3, "HSE06, relaxed": 7.8}, "range_in_decades": 1.2, "H's_rate_over_D's": 1.1}}, "notes": ["Its rates, and H's over D's (in r²SCAN), count the other saddle given too, while the barrier and the prefactor beside them are those of r²SCAN's highest alone. A height over it is from single points at both saddles, as the search left them, with spin tested only at a narrow gap. Relaxed HSE06 takes HSE06's."]}, {"hop": "from H on metal to a hydroxyl", "saddles_on_the_way": 1, "H_moves_Å": [1.71], "film's_change": {"furthest_move": "Ga by 0.44 Å", "bonds_made": "1 Ga–O"}, "saddle": {"its_unstable_mode_moves_most": "H", "hydrogen": [{"nearest_O_Å": 1.505, "its_metals": "In at 1.96 Å (5 O), In at 2.06 Å (4 O)", "Bader_charge_e": -0.11}], "atoms_within_3.5_Å_of_the_moving_H_xyz": "H 0.00 0.00 0.00; O -0.97 0.69 -0.92; In 1.25 1.49 0.21; In 0.47 -1.16 1.64; O -0.81 -2.59 0.72; O -0.25 2.40 1.44; Zn -1.58 -0.54 -2.39; Zn -2.53 -1.62 0.68; O -1.16 -0.16 2.87; O 1.13 2.27 -1.89; O -0.22 -2.10 -2.38; O 1.67 0.36 2.74; O 3.30 0.37 0.37; Ga -0.85 2.10 -2.51; O 2.38 -0.74 -2.32; In -3.01 1.56 -0.61; Ga 1.58 -2.37 -2.03", "imaginary_wavenumber_cm⁻¹": 1212}, "end": {"hydrogen_is": "a hydroxyl", "hydrogen": [{"nearest_O_Å": 0.972, "next_O_Å": 2.73, "between_those_O_Å": 3.48, "nearest_O's_metals": "Zn at 2.05 Å (6 O), In at 2.24 Å (6 O), Ga at 2.32 Å (6 O)", "Bader_charge_e": 0.52}], "trapped_electrons": {"of_the_highest_filled_level": "In with 4 O has 15% (and gains 0.54 e), In with 4 O has 14% (and gains 0.51 e)", "closest_of_those_metals": "In–In at 2.95 Å, against 3.28 in the perfect film"}}, "end_over_the_start_eV": {"r²SCAN": -0.25, "HSE06": -0.28, "DD-PBE0": -0.24, "HISS": -0.1, "HSE06, relaxed": -0.28}, "barrier_eV": {"r²SCAN": 0.78, "HSE06": 0.88, "DD-PBE0": 0.92, "HISS": 1.13, "HSE06, relaxed": 0.88}, "barrier's_range_across_methods": {"eV": 0.35, "percent_of_their_mean": 38}, "zero-point_change_eV": -0.12, "rates": {"100 °C": {"prefactor_THz": 3500.0, "log10_of_the_rate_per_second": {"r²SCAN": 5.0, "HSE06": 3.7, "DD-PBE0": 3.1, "HISS": 0.2, "HSE06, relaxed": 3.6}, "range_in_decades": 4.8, "H's_rate_over_D's": 3.7}, "250 °C": {"prefactor_THz": 1100.0, "log10_of_the_rate_per_second": {"r²SCAN": 7.5, "HSE06": 6.6, "DD-PBE0": 6.1, "HISS": 4.1, "HSE06, relaxed": 6.5}, "range_in_decades": 3.4, "H's_rate_over_D's": 2.2}, "400 °C": {"prefactor_THz": 670.0, "log10_of_the_rate_per_second": {"r²SCAN": 9.0, "HSE06": 8.3, "DD-PBE0": 7.9, "HISS": 6.3, "HSE06, relaxed": 8.2}, "range_in_decades": 2.6, "H's_rate_over_D's": 1.8}}, "notes": ["At the end, in r²SCAN, the highest filled level lies over the conduction edge or within 0.3 eV of it, so in a larger cell the band may take its electrons."]}]}], "note_on_the_runs": "A run of rough relaxations has up to four, with the time of all and the steps of the longest.", "run_times": ["rough r²SCAN relaxations of a search, in our DFT code, 14 runs (169 atoms): 96 to 490 s each on 8 vCPUs (AMD EPYC).", "rough r²SCAN bands, with their saddles and descents, in our DFT code, 69 runs (169 atoms): 162 to 1,946 s each on 8 vCPUs (AMD EPYC, Intel Xeon).", "a rough r²SCAN saddle and its descents, in our DFT code (169 atoms): 448 s on 4 vCPUs (AMD EPYC).", "r²SCAN saddle search and single point, in our DFT code, 7 runs (169 atoms): 262 to 319 s each on 8 vCPUs (AMD EPYC, AMD EPYC 9755).", "single points in HSE06, DD-PBE0, HISS, with the search for lower states, in our DFT code, 5 runs (169 atoms): 39 to 59 s each on one H100.", "HSE06 saddle search and single point, in our DFT code, 2 runs (169 atoms): 30 to 33 s each on one H100.", "r²SCAN relaxation and single point, in our DFT code, 6 runs (169 atoms): 194 to 273 s each on 8 vCPUs (AMD EPYC, AMD EPYC 9755).", "HSE06 relaxation and single point, in our DFT code, 5 runs (169 atoms): 21 to 25 s each on one H200.", "the whole cell's rough r²SCAN force constants, by finite differences, in our DFT code, 5 runs (169 atoms): 166 to 217 s each on one H200.", "the whole cell's rough r²SCAN force constants, by finite differences, in our DFT code, 6 runs (169 atoms): 186 to 214 s each on one H100.", "HSE06 relaxation and single point, in our DFT code (169 atoms): 23 s on one H100.", "single points in HSE06, DD-PBE0, HISS, with the search for lower states, in our DFT code, 7 runs (169 atoms): 39 to 50 s each on one H200.", "HSE06 saddle search and single point, in our DFT code, 4 runs (169 atoms): 26 to 36 s each on one H200.", "single points in r²SCAN, HSE06, DD-PBE0, HISS, with the search for lower states, in our DFT code, 6 runs (169 atoms): 42 to 61 s each on one H100."]}